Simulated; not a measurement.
{"material": "CuAu", "structure_type": "space group P4/mmm", "space_group": "P4/mmm (123)", "method": "Plane-wave PAW DFT, on a perfect, fully ordered crystal. r²SCAN, PBEsol and RPBE each relaxed it at 0 K within its space group, and searched its primitive cell for a lower electronic or magnetic state. Each keeps its own lattice. The main method is r²SCAN, whose lattice and moments any further method takes, with no such search. Spin–orbit coupling is left out unless it's named. The linearised Boltzmann equation was solved with harmonic phonons and their couplings from density-functional perturbation theory. It leaves out thermal expansion, anharmonicity, defects, and scattering by other electrons or by spins. A mean resistivity is that of the mean conductivity. A mean free path is the Fermi surface's ρλ over the resistivity, unless it's weighted by the current.", "lab_check": "This method missed its lab check. At room temperature the main method differed from the measured phonon-limited resistivities of 10 compounds by a factor of 1.6 on average (7 too low). Studies of one compound can differ by 70%. It differed from 16 less certain values, most of which include defects' resistance, by a factor of 1.9 on average (15 too low).", "conventional_cell_by_method": {"r²SCAN": {"a_A": 2.8636, "c_A": 3.5432}, "PBEsol": {"a_A": 2.8138, "c_A": 3.5899}, "RPBE": {"a_A": 2.9069, "c_A": 3.6649}}, "primitive_cell_in_r²SCAN": {"vectors_A": [[2.8636, 0.0, 0.0], [0.0, 2.8636, 0.0], [0.0, 0.0, 3.5432]], "fractional_sites": [["Cu", 0.0, 0.0, 0.0], ["Au", 0.5, 0.5, 0.5]]}, "doubts": ["Some of these results are doubtful; see the notes after them."], "by_method": {"RPBE": {"resistivity_uohm_cm": {"295 K": {"along a": 3.29, "along c": 3.56, "mean": 3.38}, "373 K": {"along a": 4.19, "along c": 4.54, "mean": 4.3}, "673 K": {"along a": 7.65, "along c": 8.26, "mean": 7.84}}, "at_295_K": {"mean_free_path_nm": {"along a": 24.0, "along c": 26.0}, "current_weighted_mean_free_path_nm": {"along a": 25.7, "along c": 27.1}}, "on_the_0_K_Fermi_surface": {"electron_phonon_coupling": 0.211, "transport_coupling": {"along a": 0.21, "along c": 0.209}, "log_mean_phonon_meV": 9.12, "squared_plasma_energy_eV2": {"along a": 70.2, "along c": 64.5}}}}, "no_result_at_295_K": {"r²SCAN": "Its harmonic phonons have imaginary modes, of up to 2.3i meV, beside which the resistivity has no converged value. With any such modes left out, the bulk's mean came to 3.13 µΩ cm at 295 K, which may be far off.", "PBEsol": "Its harmonic phonons have imaginary modes, of up to 1.3i meV, beside which the resistivity has no converged value. With any such modes left out, the bulk's mean came to 3.14 µΩ cm at 295 K, which may be far off.", "r²SCAN with spin–orbit coupling": "Its harmonic phonons have imaginary modes, of up to 1.6i meV, beside which the resistivity has no converged value. With any such modes left out, the bulk's mean came to 3.68 µΩ cm at 295 K, which may be far off."}, "no_result_at_373_K": {"r²SCAN": "Its harmonic phonons have imaginary modes, of up to 2.3i meV, beside which the resistivity has no converged value. With any such modes left out, the bulk's mean came to 3.99 µΩ cm at 373 K, which may be far off.", "PBEsol": "Its harmonic phonons have imaginary modes, of up to 1.3i meV, beside which the resistivity has no converged value. With any such modes left out, the bulk's mean came to 4 µΩ cm at 373 K, which may be far off.", "r²SCAN with spin–orbit coupling": "Its harmonic phonons have imaginary modes, of up to 1.6i meV, beside which the resistivity has no converged value. With any such modes left out, the bulk's mean came to 4.7 µΩ cm at 373 K, which may be far off."}, "no_result_at_673_K": {"r²SCAN": "Its harmonic phonons have imaginary modes, of up to 2.3i meV, beside which the resistivity has no converged value. With any such modes left out, the bulk's mean came to 7.26 µΩ cm at 673 K, which may be far off.", "PBEsol": "Its harmonic phonons have imaginary modes, of up to 1.3i meV, beside which the resistivity has no converged value. With any such modes left out, the bulk's mean came to 7.28 µΩ cm at 673 K, which may be far off.", "r²SCAN with spin–orbit coupling": "Its harmonic phonons have imaginary modes, of up to 1.7i meV, beside which the resistivity has no converged value. With any such modes left out, the bulk's mean came to 8.56 µΩ cm at 673 K, which may be far off."}, "mean_resistivity_at_295_K": {"over_copper's_in_the_same_functional": {"RPBE": 1.81}}, "notes_on_the_results": {"doubts": ["Its lattice has imaginary harmonic phonons at 295 K in r²SCAN, PBEsol and r²SCAN with spin–orbit coupling, of up to 2.3i meV. Whether the real crystal keeps this structure wasn't calculated."]}, "run_times": ["r²SCAN relaxation of the crystal, with a search for lower electronic states, in the DFT code (2 atoms): 25 s on 32 vCPUs (AMD EPYC).", "PBEsol relaxation of the crystal, with a search for lower electronic states, in the DFT code (2 atoms): 21 s on 32 vCPUs (AMD EPYC).", "RPBE relaxation of the crystal, with a search for lower electronic states, in the DFT code (2 atoms): 23 s on 32 vCPUs (AMD EPYC).", "r²SCAN phonons and phonon-limited resistivity, in the DFT code, 3 runs (2 atoms): 37 to 113 s each on one H100.", "PBEsol phonons and phonon-limited resistivity, in the DFT code (2 atoms): 214 s on 32 vCPUs (AMD EPYC 9755).", "RPBE phonons and phonon-limited resistivity, in the DFT code, 2 runs (2 atoms): 210 to 260 s each on 32 vCPUs (AMD EPYC 9755, Intel Xeon).", "r²SCAN with spin–orbit coupling phonons and phonon-limited resistivity, in the DFT code, 2 runs (2 atoms): 526 to 1,783 s each on 32 vCPUs (AMD EPYC, Intel Xeon).", "PBEsol phonons and phonon-limited resistivity, in the DFT code (2 atoms): 33 s on one H100."]}